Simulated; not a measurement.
{"material": "amorphous Sn₀.₆Nb₀.₄O₂.₂ on monolayer WS₂", "family": "amorphous insulators on monolayer channels", "design": {"channel": "WS2", "host": "Sn", "guest": "Nb", "share": 0.4, "nitrogen": 0}, "what": "one periodic stack of amorphous Sn₀.₆Nb₀.₄O₂.₂ and monolayer WS₂, with two interfaces", "formula": "Nb14Sn21W12H8O81S24", "method": "A stack is periodic, with one perfect trigonal prismatic sheet of 12 formula units between the two faces of a film of the insulator. The film was melted and quenched alone by the learned potential PET-MAD, with every mass set to 25 u, and four hydrogens on each face, which extra anions balance (two H₂O in an oxide). Restraints kept it within 21 Å, the anions apart, and each hydrogen on an anion near its face. That potential, with D3's dispersion, laid the sheet on the film and set the stack's height. Then r²SCAN+rVV10 relaxed its atoms for up to about eight steps at Γ, and r²SCAN at one other k-point lined up the sheet and the film's middle by the potentials at their atoms. The insulator's edges are medians over 6 cells of the glass alone, which PET-MAD quenched and r²SCAN relaxed. They are from PBE0 with 1/ε∞ of exact exchange, in one snapshot of PET-MAD's zero-point and 300 K vibrations. The sheet is cut from the 2H crystal, as r²SCAN+rVV10 relaxes that. Its edges are the free sheet's in HSE06, each moved as spin–orbit coupling moves r²SCAN's. The code is our DFT code, but for the crystal, the spin–orbit shifts and the glass's ε∞, which are VASP's.", "check_against_measurements": {"summary": "This method failed its check, against 20 barriers for holes by photoemission on MoS₂ and WS₂ of one or more layers. A change of insulator was 1.31 eV off (root mean square), where 0.5 was allowed and predicting no change gives 1.28. The values were 1.0 eV off, and the worst, one each of TiO₂ and ZnO, 2.5 eV. Three changes of channel on silica were 0.95 eV off, against 0.57. Six conduction edges by internal photoemission were from 0.4 eV too low to 1.4 eV too high. These figures are from before hydrogen was tethered to the anions in the melt. The channel's gap, which the barrier for electrons subtracts, is unchecked, as are the density, the permittivity and the bonds.", "properties": {}}, "caveats": ["The barriers rest on the dipoles of the film's faces, which the potential and the assumed amount of hydrogen set, and the standard errors leave that out. The potential feels no long-range field, and nothing keeps a film unpolarised. So a stack's barriers are for the film's middle, between faces whose own can differ by 2 eV. An insulator that is grown on a sheet may meet it quite differently, and its screening of the sheet's gap isn't included.", "A stack has a gap if r²SCAN gives it over 0.3 eV at its one k-point. The others are averaged in, and the mean is unsound if they are the majority.", "By our own rule, a cell is partly crystallised if its cations' strongest Bragg peak is over half a perfect crystal's. Glassy ones have 0.15 to 0.4 of it, and some lie between.", "The hybrid's gaps of these glasses can miss those of real films by about 2 eV either way. Silica's is 9.9 eV against a measured 8.9 (Afanas'ev and Stesmans, 2000).", "The quick quench leaves defects in some films, such as molecules of water, or silicon with under four anions."], "this_stack": {"electron_barrier_ev": -0.717, "hole_barrier_ev": 2.953, "r2scan_gap_at_one_k_point_ev": 1.452}, "mean_of_all_stacks": {"electron_barrier_ev": -0.591, "hole_barrier_ev": 2.825, "percent_with_a_gap": 87.5}, "partly_crystallised": false, "strongest_bragg_peak_of_the_cations": 0.221, "closest_pair_across_without_hydrogen": {"atoms": "S–O", "angstrom": 2.9}, "hydrogens_on_no_anion": 0, "oxygens_with_two_or_more_hydrogens": 2, "quench_ps": 14.7, "structure_from_learned_potential": {"lattice_angstrom": [[10.97, 0.0, 0.0], [-5.485, 9.5, 0.0], [0.0, 0.0, 26.808]], "sites_fractional": [["W", 0.1525, 0.6656, 0.0631], ["S", 0.8201, 0.3326, 0.0044], ["S", 0.8199, 0.3329, 0.1212], ["W", 0.3199, 0.9989, 0.0628], ["S", 0.9866, 0.6658, 0.0045], ["S", 0.9861, 0.6666, 0.121], ["W", 0.1526, 0.1653, 0.0626], ["S", 0.8182, 0.8316, 0.0045], ["S", 0.82, 0.8327, 0.1211], ["W", 0.3183, 0.4987, 0.064], ["S", 0.9864, 0.1658, 0.0043], ["S", 0.987, 0.166, 0.1211], ["W", 0.4861, 0.8329, 0.0639], ["S", 0.1537, 0.4997, 0.005], ["S", 0.1521, 0.4996, 0.1217], ["W", 0.4868, 0.3323, 0.0627], ["S", 0.1534, 0.9986, 0.0043], ["S", 0.153, 0.9989, 0.1207], ["W", 0.6525, 0.6661, 0.0632], ["S", 0.3206, 0.3342, 0.0048], ["S", 0.3193, 0.3312, 0.1209], ["W", 0.8201, 0.9993, 0.0629], ["S", 0.4834, 0.6654, 0.0069], ["S", 0.4863, 0.6658, 0.1222], ["W", 0.6538, 0.1659, 0.0629], ["S", 0.3198, 0.8314, 0.0052], ["S", 0.3188, 0.8329, 0.1215], ["W", 0.82, 0.4991, 0.0628], ["S", 0.4868, 0.1655, 0.0045], ["S", 0.4866, 0.166, 0.1209], ["W", 0.9859, 0.8323, 0.0626], ["S", 0.6527, 0.5001, 0.0046], ["S", 0.6534, 0.4996, 0.1206], ["W", 0.9864, 0.3323, 0.063], ["S", 0.6526, 0.9978, 0.005], ["S", 0.6541, 0.0003, 0.1214], ["Sn", 0.3633, 0.8996, 0.6895], ["O", 0.7306, 0.1201, 0.5451], ["O", 0.2368, 0.7336, 0.3762], ["Sn", 0.0871, 0.5649, 0.7288], ["Sn", 0.8918, 0.5208, 0.6307], ["O", 0.2234, 0.6521, 0.7859], ["Nb", 0.0731, 0.3035, 0.4046], ["O", 0.9875, 0.1729, 0.4852], ["O", 0.375, 0.1963, 0.4015], ["Sn", 0.245, 0.1576, 0.3444], ["O", 0.0589, 0.1792, 0.7205], ["Sn", 0.1408, 0.2856, 0.7861], ["O", 0.0938, 0.603, 0.5999], ["O", 0.4967, 0.1029, 0.717], ["O", 0.6969, 0.9552, 0.4379], ["O", 0.8199, 0.0681, 0.6556], ["Sn", 0.8109, 0.9942, 0.4978], ["O", 0.0739, 0.1085, 0.2944], ["Sn", 0.3124, 0.0969, 0.5917], ["O", 0.8515, 0.8505, 0.4592], ["O", 0.3453, 0.6977, 0.5771], ["O", 0.263, 0.1829, 0.7727], ["O", 0.5516, 0.2244, 0.8157], ["O", 0.7432, 0.1029, 0.7462], ["Sn", 0.171, 0.0671, 0.7115], ["O", 0.1007, 0.9861, 0.5856], ["O", 0.2798, 0.5828, 0.8882], ["Sn", 0.6801, 0.9089, 0.7064], ["O", 0.2988, 0.3509, 0.839], ["Sn", 0.6804, 0.9675, 0.597], ["O", 0.288, 0.2115, 0.5341], ["O", 0.2779, 0.9072, 0.6235], ["Sn", 0.2306, 0.7881, 0.5614], ["O", 0.4147, 0.9695, 0.4382], ["O", 0.2266, 0.349, 0.4544], ["O", 0.2935, 0.4572, 0.7488], ["Sn", 0.5383, 0.8355, 0.2976], ["O", 0.6863, 0.199, 0.4171], ["O", 0.3237, 0.0717, 0.2896], ["O", 0.8084, 0.8707, 0.871], ["O", 0.3253, 0.1839, 0.6598], ["O", 0.3814, 0.3445, 0.3143], ["O", 0.4917, 0.8732, 0.7439], ["O", 0.7804, 0.8798, 0.7623], ["O", 0.5403, 0.9161, 0.651], ["Nb", 0.5807, 0.0231, 0.4038], ["Nb", 0.5574, 0.5956, 0.6366], ["O", 0.5133, 0.008, 0.3349], ["O", 0.8561, 0.8672, 0.3635], ["O", 0.7041, 0.4917, 0.2838], ["O", 0.2099, 0.9113, 0.7242], ["Sn", 0.5641, 0.2803, 0.6772], ["Nb", 0.1997, 0.4975, 0.6076], ["O", 0.7102, 0.804, 0.6378], ["O", 0.8933, 0.6987, 0.6057], ["O", 0.0036, 0.3714, 0.7613], ["O", 0.8204, 0.4341, 0.5651], ["Nb", 0.1549, 0.6568, 0.4381], ["Sn", 0.3658, 0.111, 0.4672], ["O", 0.5353, 0.3802, 0.7353], ["O", 0.1826, 0.3895, 0.3559], ["Nb", 0.1701, 0.2834, 0.5187], ["O", 0.7456, 0.9681, 0.2863], ["Nb", 0.8128, 0.9816, 0.8234], ["O", 0.151, 0.9867, 0.4636], ["O", 0.0077, 0.7163, 0.4179], ["O", 0.5419, 0.6811, 0.7045], ["O", 0.5279, 0.1955, 0.6055], ["O", 0.2921, 0.4801, 0.539], ["O", 0.4891, 0.4109, 0.2255], ["O", 0.0506, 0.4615, 0.4318], ["O", 0.0727, 0.1115, 0.3907], ["O", 0.1188, 0.7134, 0.501], ["O", 0.9544, 0.6087, 0.6979], ["Sn", 0.2973, 0.8913, 0.3267], ["O", 0.5572, 0.6435, 0.465], ["Sn", 0.6621, 0.2574, 0.5465], ["O", 0.5324, 0.6575, 0.276], ["O", 0.5607, 0.4827, 0.8362], ["O", 0.141, 0.752, 0.8948], ["Nb", 0.5475, 0.5105, 0.3056], ["Sn", 0.5546, 0.0548, 0.7883], ["O", 0.5516, 0.608, 0.5696], ["Sn", 0.2967, 0.7551, 0.8572], ["Nb", 0.4615, 0.3209, 0.7983], ["O", 0.9862, 0.9267, 0.6799], ["O", 0.4865, 0.8612, 0.9051], ["Sn", 0.4305, 0.5457, 0.8667], ["Nb", 0.0196, 0.8878, 0.4168], ["O", 0.3421, 0.9936, 0.5337], ["Sn", 0.6756, 0.7607, 0.4083], ["O", 0.058, 0.4216, 0.6651], ["O", 0.354, 0.8024, 0.2727], ["O", 0.8957, 0.1822, 0.3637], ["O", 0.3533, 0.4953, 0.6398], ["Nb", 0.9077, 0.0425, 0.3282], ["O", 0.7731, 0.3261, 0.6701], ["Nb", 0.3933, 0.6487, 0.7504], ["O", 0.5453, 0.2636, 0.4947], ["O", 0.5771, 0.6746, 0.9143], ["O", 0.2762, 0.6806, 0.6915], ["Sn", 0.9042, 0.24, 0.7005], ["O", 0.631, 0.4762, 0.6445], ["O", 0.3754, 0.9381, 0.8245], ["O", 0.6688, 0.0245, 0.8413], ["O", 0.4795, 0.693, 0.8121], ["O", 0.5979, 0.8535, 0.5322], ["O", 0.0852, 0.3147, 0.5802], ["O", 0.8559, 0.9687, 0.5668], ["O", 0.9903, 0.1457, 0.8285], ["Nb", 0.9287, 0.8774, 0.6158], ["O", 0.5521, 0.8138, 0.3703], ["Nb", 0.4533, 0.6629, 0.5144], ["O", 0.6177, 0.586, 0.3673], ["O", 0.1527, 0.936, 0.357], ["O", 0.3277, 0.6821, 0.4699], ["H", 0.4208, 0.1335, 0.2804], ["H", 0.5488, 0.4602, 0.1972], ["H", 0.7796, 0.5146, 0.307], ["H", 0.3932, 0.3753, 0.2145], ["H", 0.5623, 0.935, 0.8831], ["H", 0.5212, 0.7951, 0.9133], ["H", 0.6691, 0.728, 0.8971], ["H", 0.1202, 0.8217, 0.882]]}, "structure_after_r2scan": {"lattice_angstrom": [[10.97, 0.0, 0.0], [-5.485, 9.5, 0.0], [0.0, 0.0, 26.808]], "sites_fractional": [["W", 0.1193, 0.6698, 0.0674], ["S", 0.7861, 0.3357, 0.0086], ["S", 0.7864, 0.3367, 0.1259], ["W", 0.2857, 0.0028, 0.0674], ["S", 0.9533, 0.6699, 0.0084], ["S", 0.9526, 0.6698, 0.1257], ["W", 0.1189, 0.1691, 0.0672], ["S", 0.785, 0.8362, 0.0087], ["S", 0.786, 0.8361, 0.126], ["W", 0.2852, 0.5031, 0.0679], ["S", 0.9522, 0.1691, 0.0088], ["S", 0.953, 0.1696, 0.126], ["W", 0.4521, 0.8365, 0.0681], ["S", 0.1195, 0.5032, 0.0088], ["S", 0.1185, 0.503, 0.1262], ["W", 0.4527, 0.336, 0.0671], ["S", 0.1192, 0.0026, 0.0086], ["S", 0.1186, 0.0024, 0.1257], ["W", 0.6189, 0.6702, 0.0674], ["S", 0.286, 0.3372, 0.0088], ["S", 0.2858, 0.3356, 0.1257], ["W", 0.7861, 0.0029, 0.0676], ["S", 0.4507, 0.6697, 0.01], ["S", 0.4524, 0.6697, 0.1266], ["W", 0.6195, 0.1699, 0.0676], ["S", 0.2863, 0.8362, 0.009], ["S", 0.2851, 0.8365, 0.1263], ["W", 0.787, 0.503, 0.067], ["S", 0.4528, 0.1693, 0.0088], ["S", 0.4524, 0.1696, 0.1259], ["W", 0.9522, 0.836, 0.0671], ["S", 0.6196, 0.5035, 0.0088], ["S", 0.6208, 0.5034, 0.1249], ["W", 0.9527, 0.3362, 0.0674], ["S", 0.6191, 0.0027, 0.0094], ["S", 0.6196, 0.0035, 0.1264], ["Sn", 0.3759, 0.8918, 0.6876], ["O", 0.7427, 0.1112, 0.5457], ["O", 0.252, 0.7441, 0.3793], ["Sn", 0.0969, 0.5603, 0.726], ["Sn", 0.8998, 0.5033, 0.6299], ["O", 0.2357, 0.6464, 0.782], ["Nb", 0.0626, 0.2999, 0.407], ["O", 0.987, 0.173, 0.4834], ["O", 0.3871, 0.2233, 0.4046], ["Sn", 0.2604, 0.1772, 0.3464], ["O", 0.0698, 0.1713, 0.7179], ["Sn", 0.1509, 0.2754, 0.7839], ["O", 0.1015, 0.6119, 0.6008], ["O", 0.5042, 0.0932, 0.715], ["O", 0.6828, 0.9478, 0.4444], ["O", 0.8333, 0.0645, 0.6553], ["Sn", 0.8169, 0.9922, 0.4985], ["O", 0.0923, 0.1166, 0.295], ["Sn", 0.3332, 0.0953, 0.5862], ["O", 0.8601, 0.8595, 0.4556], ["O", 0.3438, 0.6988, 0.5725], ["O", 0.2717, 0.1712, 0.7703], ["O", 0.5584, 0.2122, 0.8149], ["O", 0.753, 0.096, 0.7454], ["Sn", 0.1841, 0.0623, 0.7078], ["O", 0.118, 0.9178, 0.5752], ["O", 0.2827, 0.5685, 0.8815], ["Sn", 0.6911, 0.9025, 0.706], ["O", 0.3084, 0.3416, 0.8361], ["Sn", 0.6994, 0.9615, 0.5982], ["O", 0.262, 0.1971, 0.5419], ["O", 0.3232, 0.9205, 0.6192], ["Sn", 0.2235, 0.7939, 0.5604], ["O", 0.4471, 0.0005, 0.4155], ["O", 0.2224, 0.3556, 0.4527], ["O", 0.3019, 0.4465, 0.7454], ["Sn", 0.5712, 0.8687, 0.2934], ["O", 0.7165, 0.2149, 0.4411], ["O", 0.3661, 0.1034, 0.3012], ["O", 0.8167, 0.8597, 0.8689], ["O", 0.3348, 0.1756, 0.6549], ["O", 0.3763, 0.3735, 0.3206], ["O", 0.5002, 0.8635, 0.7425], ["O", 0.7936, 0.872, 0.7601], ["O", 0.5556, 0.9066, 0.6506], ["Nb", 0.6542, 0.0698, 0.3997], ["Nb", 0.5683, 0.591, 0.634], ["O", 0.5837, 0.0595, 0.3314], ["O", 0.875, 0.8739, 0.3601], ["O", 0.6955, 0.4872, 0.2824], ["O", 0.2144, 0.9, 0.7181], ["Sn", 0.5695, 0.2692, 0.6742], ["Nb", 0.215, 0.5094, 0.6051], ["O", 0.7263, 0.7984, 0.6342], ["O", 0.8746, 0.6685, 0.6059], ["O", 0.0171, 0.3667, 0.7587], ["O", 0.8374, 0.4173, 0.563], ["Nb", 0.157, 0.6555, 0.4372], ["Sn", 0.3852, 0.1089, 0.4608], ["O", 0.5442, 0.3673, 0.7336], ["O", 0.1354, 0.3714, 0.3505], ["Nb", 0.168, 0.2859, 0.5187], ["O", 0.7783, 0.984, 0.2786], ["Nb", 0.8207, 0.9713, 0.8221], ["O", 0.1688, 0.9931, 0.462], ["O", 0.0167, 0.7217, 0.4158], ["O", 0.5536, 0.6766, 0.7016], ["O", 0.5454, 0.196, 0.6009], ["O", 0.3068, 0.4802, 0.5382], ["O", 0.4775, 0.4069, 0.2296], ["O", 0.0444, 0.4596, 0.432], ["O", 0.0806, 0.1204, 0.3899], ["O", 0.1195, 0.7107, 0.4993], ["O", 0.9571, 0.5967, 0.6971], ["Sn", 0.3531, 0.933, 0.3423], ["O", 0.5629, 0.6496, 0.4618], ["Sn", 0.6757, 0.2506, 0.539], ["O", 0.548, 0.679, 0.2755], ["O", 0.5684, 0.4706, 0.835], ["O", 0.1335, 0.7295, 0.8883], ["Nb", 0.5493, 0.5243, 0.304], ["Sn", 0.5621, 0.0442, 0.7872], ["O", 0.5565, 0.602, 0.5675], ["Sn", 0.2984, 0.7438, 0.855], ["Nb", 0.4703, 0.31, 0.7967], ["O", 0.0106, 0.9335, 0.6677], ["O", 0.4823, 0.8481, 0.9048], ["Sn", 0.4392, 0.5357, 0.8649], ["Nb", 0.0375, 0.8964, 0.4144], ["O", 0.364, 0.9939, 0.5263], ["Sn", 0.6875, 0.7685, 0.4066], ["O", 0.059, 0.4191, 0.6611], ["O", 0.3822, 0.838, 0.2829], ["O", 0.8645, 0.1482, 0.3722], ["O", 0.3611, 0.4983, 0.6375], ["Nb", 0.9225, 0.045, 0.3263], ["O", 0.7774, 0.3141, 0.6696], ["Nb", 0.4027, 0.638, 0.7482], ["O", 0.5366, 0.2659, 0.4997], ["O", 0.5753, 0.661, 0.9156], ["O", 0.2842, 0.6723, 0.6871], ["Sn", 0.9135, 0.235, 0.6997], ["O", 0.628, 0.4623, 0.6423], ["O", 0.38, 0.9261, 0.8216], ["O", 0.6724, 0.0073, 0.8394], ["O", 0.4921, 0.6794, 0.8086], ["O", 0.6148, 0.8467, 0.5349], ["O", 0.0855, 0.3279, 0.5751], ["O", 0.885, 0.9689, 0.5646], ["O", 0.9981, 0.1373, 0.8257], ["Nb", 0.9418, 0.8562, 0.6077], ["O", 0.595, 0.8494, 0.3657], ["Nb", 0.4586, 0.6639, 0.5126], ["O", 0.6333, 0.6004, 0.3643], ["O", 0.1791, 0.9549, 0.3605], ["O", 0.3321, 0.6827, 0.4695], ["H", 0.4581, 0.1664, 0.2874], ["H", 0.5444, 0.441, 0.202], ["H", 0.7798, 0.5192, 0.3019], ["H", 0.3863, 0.3793, 0.2154], ["H", 0.5604, 0.9219, 0.8841], ["H", 0.5163, 0.7825, 0.9147], ["H", 0.6697, 0.7134, 0.9004], ["H", 0.1173, 0.8047, 0.8781]]}, "definitions": "The barrier for holes is the channel's valence edge less the insulator's, and that for electrons is the insulator's conduction edge less the channel's. By our own rule, the glass's valence edge passes over one filled level for every 20 anions, which in oxides usually puts it 0.2 to 0.7 eV under the highest, and with nitrogen can put it further. Its conduction edge passes over up to as many empty levels that are spread over fewer than ten atoms.", "run_times": ["r²SCAN and HSE06 on the channel in our DFT code, 2 runs (3 to 12 atoms): 22 to 28 s each on 16 vCPUs (AMD EPYC, Intel Xeon).", "melt, quench and vibrations of the glass with PET-MAD, 6 runs (112 atoms): 1,135 to 2,497 s each on 4 vCPUs (AMD EPYC, Intel Xeon).", "r²SCAN relaxation of the glass in our DFT code, 6 runs (112 atoms): 429 to 969 s each on 16 vCPUs (AMD EPYC, Intel Xeon).", "levels of the glass in our DFT code, once with HSE06 and twice with dielectric-dependent PBE0, 6 runs (112 atoms): 413 to 642 s each on 16 vCPUs (AMD EPYC).", "melt and quench of the film with PET-MAD, 16 runs (124 atoms): 778 to 4,489 s each on 4 vCPUs (AMD EPYC, Intel Xeon).", "relaxation of the sheet on the film with PET-MAD and D3, 16 runs (160 atoms): 489 to 1,109 s each on 4 vCPUs (AMD EPYC).", "r²SCAN+rVV10 relaxation of the stack in our DFT code, 16 runs (160 atoms): 60 to 154 s each on 16 vCPUs (AMD EPYC, Intel Xeon)."]}